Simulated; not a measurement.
{"formula": "Bi2Sn5S8", "space_group": "P-3m1", "property": "Seebeck coefficient against doping and temperature", "of": {"carriers": "electrons"}, "method": {"name": "Boltzmann equation at a constant relaxation time, on r²SCAN's bands with spin–orbit coupling and without rVV10", "program": "The DFT code and BoltzTraP2 26.3.1", "known_error": "In our tests on six undoped semimetals at 300 K, it had the wrong sign in four, and missed the measured coefficients by 9 to 177 μV/K. In later tests with the DFT code on ScAs and WSi₂, whose bands overlap by over 1 eV, it had the right signs, and missed their small coefficients by up to 7 μV/K. Our only test on a doped crystal whose bands overlap by over 0.1 eV in r²SCAN was Cu₃SbSe₄, which is really a semiconductor, and there it missed measured coefficients by up to 340 μV/K. Our checks add no k-points between the lines that a note describes, so a value can occasionally be off by several times what they show, above all where many bands cross near an edge, as in a supercell."}, "notes": ["Each mass is that of one parabolic band with as many electrons and the same conductivity or Seebeck coefficient. Those are of the electrons alone, and count the undoped crystal's own among them.", "The values without an axis are for grains of all orientations side by side.", "While one sign of carrier conducts, the coefficient depends on how the relaxation time changes with energy, and not on its length. The second set of values has scattering in proportion to the density of states, which in doped crystals missed measurements by more, nearly always falling short, and sometimes had the wrong sign. Among undoped semimetals it had the measured sign in CoSi, NbP, NbAs, TaAs and ScAs, but on r²SCAN's bands not in Fe₂VAl.", "Doping only moves the Fermi level in the static crystal's bands, which is crude at 10²¹ per cm³. Phonon drag and polarons are left out, and whether the crystal can be so doped or so heated isn't calculated."], "caution": "Some of these results are doubtful; see the notes after them.", "structure": {"cell": {"a": 4.063, "c": 26.067}, "sites": [["Bi", "2c", 0, 0, 0.3942], ["Sn", "1a", 0, 0, 0], ["Sn", "2d", "1/3", "2/3", 0.1293], ["Sn", "2d", "1/3", "2/3", 0.741], ["S", "2c", 0, 0, 0.1935], ["S", "2d", "1/3", "2/3", 0.3223], ["S", "2d", "1/3", "2/3", 0.5524], ["S", "2d", "1/3", "2/3", 0.9355]], "relaxed_in": "r²SCAN+rVV10", "starting_structure": "a calculated one, made by putting other elements into a structure from the Materials Project or the Crystallography Open Database and relaxing it with the learned potential PET-OMat"}, "values": {"net_doping_per_cm3": [1e+18, 1e+19, 1e+20, 1e+21], "seebeck_coefficient_microvolt_per_K": {"300 K": [12, 12, 15, -34], "600 K": [37, 36, 26, -55], "900 K": [46, 45, 28, -71]}, "seebeck_coefficient_with_scattering_by_density_of_states_microvolt_per_K": {"300 K": [2, -2, -39, 2], "600 K": [-13, -15, -34, 13], "900 K": [-14, -15, -24, 18]}, "seebeck_coefficient_by_axis_microvolt_per_K": {"a": {"300 K": [10, 10, 10, -34], "600 K": [36, 34, 20, -53], "900 K": [46, 44, 25, -68]}, "c": {"300 K": [23, 25, 55, -34], "600 K": [48, 51, 79, -79], "900 K": [52, 54, 63, null]}}, "conductivity_over_relaxation_time_1e18_per_ohm_m_s": {"300 K": [12, 12, 12, 32], "600 K": [13, 13, 12, 30], "900 K": [14, 14, 14, 29]}, "conductivity_over_relaxation_time_by_axis_1e18_per_ohm_m_s": {"a": {"300 K": [16, 16, 15, 45], "600 K": [17, 17, 16, 42], "900 K": [20, 20, 19, 40]}, "c": {"300 K": [5.1, 5.1, 4.4, 7.0], "600 K": [4.0, 4.0, 3.3, 6.5], "900 K": [3.4, 3.4, 3.0, 6.1]}}, "undoped_seebeck_coefficient_microvolt_per_K": {"300 K": 12, "600 K": 37, "900 K": 46}, "undoped_seebeck_coefficient_with_scattering_by_density_of_states_microvolt_per_K": {"300 K": 2, "600 K": -12, "900 K": -14}, "undoped_seebeck_coefficient_by_axis_microvolt_per_K": {"a": {"300 K": 10, "600 K": 36, "900 K": 46}, "c": {"300 K": 22, "600 K": 48, "900 K": 52}}, "undoped_conductivity_over_relaxation_time_1e18_per_ohm_m_s": {"300 K": 12, "600 K": 13, "900 K": 14}, "undoped_conductivity_over_relaxation_time_by_axis_1e18_per_ohm_m_s": {"a": {"300 K": 16, "600 K": 17, "900 K": 20}, "c": {"300 K": 5.1, "600 K": 4.0, "900 K": 3.4}}, "undoped_carriers_of_each_sign_per_cm3": {"300 K": 1e+20, "600 K": 1.3e+20, "900 K": 1.7e+20}, "fermi_level_above_the_conduction_band_bottom_eV": {"300 K": [0.04, 0.04, 0.07, 0.47], "600 K": [0.04, 0.05, 0.08, 0.46], "900 K": [0.05, 0.06, 0.09, 0.44]}, "conductivity_mass_in_electron_masses": {"300 K": [0.56, 0.57, 0.67, 0.87], "600 K": [0.72, 0.72, 0.78, 0.92], "900 K": [0.81, 0.81, 0.84, 0.99]}, "seebeck_mass_in_electron_masses": {"300 K": [0.66, 0.65, 0.49, 1.1], "600 K": [0.53, 0.53, 0.48, 0.94], "900 K": [0.52, 0.52, 0.51, 0.85]}, "highest_power_factor_over_relaxation_time_1e10_W_per_m_K2_s": {"300 K": 3.9, "600 K": 9.7, "900 K": 15}, "doping_at_that_power_factor_per_cm3": {"300 K": 9e+20, "600 K": 9e+20, "900 K": 1e+21}, "seebeck_coefficient_at_that_power_factor_microvolt_per_K": {"300 K": -37, "600 K": -61, "900 K": -72}, "overlap_of_these_bands_eV": 0.15}, "ground_state": {"method": "r²SCAN+rVV10", "program": "dft", "energy_above_hull_meV_per_atom": 72, "magnetic_order": "none"}, "notes_on_the_results": {"notes": ["The undoped crystal's own electrons and holes change the coefficient by 10 μV/K or more up to 10²⁰ per cm³ at 300 K, up to 10²⁰ at 600 K and up to 10²⁰ at 900 K, and the second set's often at heavier doping and lower temperature too. Those values, of which some even have their sign reversed, hang on the overlap, and on giving electrons and holes the same relaxation time. r²SCAN can close a real gap. HSE06 gives these bands no gap.", "The bands have an overlap of 0.15 eV, against a gap of 0.06 eV without spin–orbit coupling. A narrow gap or an overlap can change much with the method, and these results with it.", "The sums count the calculated bands' states within 1.2 eV of the band edges, with BoltzTraP2's limit on the Fermi function's argument (fd._FD_XMAX) set to 60. For the second set, our script finds the mean squared velocity at each energy in bins of 0.005 meV, on up to eight randomly shifted k-meshes.", "BoltzTraP2 interpolated the bands from 1,020 k-points that symmetry leaves distinct, and misses further points near the edges by about 1 meV. The crystal's lattice planes lie up to 26.1 Å apart, so each k-point near a band edge was put on a line of 16 across the zone, at right angles to those planes. As a check, the sums were repeated with lines of half as many, and with a Fourier series that is smoother from one line to the next, and on a coarser mesh of the interpolated bands, each time with other random shifts. That changes the given tables of Seebeck coefficients and conductivities by 5% or less, with a coefficient's size taken as at least 86 μV/K and at most 500. Any that it changes by over 5%, or doesn't give, is null, as is an axis's coefficient wherever its conductivity is. So is any mass or power factor that rests on one, or itself changes by over 10%, or whose best doping isn't settled.", "If the real crystal has a gap, even HSE06 may leave it too narrow or closed, since the structure was relaxed without one, which can move the bonds that set it.", "The undoped values hang on the overlap, and the coefficient above all on the assumption that electrons and holes have the same relaxation time. At 600 and 900 K the two sets disagree even in its sign, so the bands alone don't settle it.", "The highest power factor is sought among the dopings of 10¹⁷ to 10²¹ per cm³ that give the coefficient the carriers' own sign, and leave the Fermi level within 0.5 eV of the overlap. At 300, 600 and 900 K its coefficient is under 100 μV/K in size, so the carriers' own conduction of heat would leave a poor thermoelectric.", "The remaining notes are on the crystal's structure and ground state.", "The ground state's bands, in r²SCAN+rVV10, touch or overlap only slightly, and that functional can close a real gap.", "Spin–orbit coupling takes the ground state's density of states at the Fermi level from 0.01 to 0.06 per eV per atom."]}, "run_times": {"this_property": ["r²SCAN single point (15 atoms, 36 k-points): 7 s on 4 vCPUs (Intel Xeon).", "r²SCAN single point (15 atoms, 288 k-points): 5 s on 16 vCPUs (AMD EPYC).", "r²SCAN single point with band energies, 2 runs (15 atoms, 144 k-points): 9 s (bands at 35 k-points) and 11 s (bands at 104 k-points) on 16 vCPUs (AMD EPYC).", "r²SCAN+SOC single point with band energies, 3 runs (15 atoms, 200 k-points): from 24 s (bands at 19 k-points) to 66 s (bands at 118 k-points) on 16 vCPUs, summing to 2.2 min.", "r²SCAN+SOC single point with band energies, 4 runs (15 atoms, 200 k-points, bands at 210 k-points): 85 s to 5.4 min each on 16 vCPUs (Intel Xeon), summing to 16 min.", "BoltzTraP2, band interpolation and Boltzmann transport, 4 runs (15 atoms, 8 bands): from 10 s (516 irreducible k-points) to 70 s (1,020 irreducible k-points) on 4 vCPUs (AMD EPYC), summing to 3.3 min.", "Together these used 5.1 vCPU-hours."]}}